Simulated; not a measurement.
{"formula": "Sr2NiIr2", "space_group": "Immm", "property": "Bader charges", "method": {"name": "r²SCAN, with Bader's analysis of the density", "program": "our DFT code", "known_error": "In our tests on over 100 crystals, our DFT code's and VASP's mean charges of an element differed by 0.01 e in the median, and by about 0.3 e at most, in perchlorates, where our DFT code's match a calculation with all the electrons."}, "notes": ["A Bader charge is not an oxidation state: in a salt it's usually smaller, and in an alloy it also counts how the atoms share the space.", "Our own script averages the atoms' charges, and gives any maximum of the density on a bond between two like atoms of a non-metal or metalloid to those atoms.", "Electrons between the atoms, as in an electride, count as an atom's unless the density has a maximum there.", "The values leave out spin–orbit coupling."], "values": {"mean_charges_e": {"Sr": 1.31, "Ni": -0.32, "Ir": -1.15}, "mean_basin_volumes_Å3": {"Sr": 18.7, "Ni": 18.8, "Ir": 26.4}}, "structure": {"cell": {"a": 4.504, "b": 4.991, "c": 9.709}, "sites": [["Sr", "4i", 0, 0, 0.3082], ["Ni", "2b", 0, 0.5, 0.5], ["Ir", "4g", 0, 0.2521, 0]], "relaxed_in": "r²SCAN", "starting_structure": "a calculated one from the Alexandria database"}, "ground_state": {"method": "r²SCAN", "program": "our DFT code", "energy_above_hull_meV_per_atom": 30, "magnetic_order": "none"}, "run_times": {"this_property": ["Our DFT code, r²SCAN single point with Bader charges (5 atoms, 864 k-points): 24 s on 4 vCPUs (AMD EPYC)."]}}